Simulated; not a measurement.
{"formula": "Na2LiVO4", "space_group": "Pmn2_1", "property": "orbital make-up of the electronic states", "method": {"name": "r²SCAN, with Löwdin's projections of the states", "program": "our DFT code", "known_error": "In our tests on 61 crystals, our DFT code and VASP agreed within 0.05 eV on a centre and 1 point on a share nine times in ten, but another choice of orbitals often changes a share by 10 to 60% of itself, and typically moves a centre by 0.1 eV, or by 0.3 for an early metal's d and 0.7 for a metal's p."}, "notes": ["Our DFT code projects the states on free atoms' orbitals, made orthogonal by Löwdin's method, and our own script averages over energy, so counts and shares are approximate.", "A shell's centre is the mean energy of the middle 80% of its filled states, over all its element's atoms, and its marks are the means around their 10% and 90% points. Its count includes its share of the bonds, so a formally empty shell has one too.", "What a shell has below the lowest energy that is counted, as in the 2s bands of N, O and F, is left out, so its count can be short.", "Energies are from the valence-band top, and states are counted down to −12 eV. A shell may have gaps between its marks, so its centre is a mean and needn't be a level. Weight in a distant band can pull a mark far out, and the centre too.", "The shares of the highest filled and the lowest empty state are means over any states that are degenerate with them. Those within 0.3 eV can differ, since a flatter band nearby can outweigh that state.", "The rest of the states lies in shells that aren't named, such as most elements' outer s, or in no orbital, as between the atoms. Most metals' empty p shells aren't projected on, so their neighbours' counts and shares take in part of that weight.", "The remaining notes are on the crystal's structure and ground state.", "In a chromate or an alkali metal's vanadate, the gap in r²SCAN can be too wide, as four were by 15 to 23% in our tests."], "caution": "The crystal's structure or ground state is in some doubt; see the notes after the results.", "structure": {"cell": {"a": 6.536, "b": 6.069, "c": 5.307}, "sites": [["Na", "4b", 0.2459, 0.1758, 0], ["Li", "2a", 0, 0.3501, 0.489], ["V", "2a", 0, 0.6611, 0.9856], ["O", "2a", 0, 0.4094, 0.1291], ["O", "2a", 0, 0.6255, 0.6675], ["O", "4b", 0.2191, 0.8052, 0.0646]], "relaxed_in": "r²SCAN", "starting_structure": "a calculated one from the Alexandria database"}, "values": {"filled_shells": {"V 3d": {"electrons_per_atom": 3.0, "centre_eV": -2.6, "lower_mark_eV": -3.0, "upper_mark_eV": -2.1}, "O 2p": {"electrons_per_atom": 5.0, "centre_eV": -1.48, "lower_mark_eV": -2.8, "upper_mark_eV": -0.2}}, "shares_within_0.3_eV_of_the_valence_band_top_percent": {"O 2p": 98, "the rest": 2}, "shares_within_0.3_eV_of_the_conduction_band_bottom_percent": {"V 3d": 68, "O 2p": 26, "the rest": 6}, "shares_of_the_highest_filled_state_percent": {"O 2p": 99, "the rest": 1}, "shares_of_the_lowest_empty_state_percent": {"V 3d": 68, "O 2p": 21, "the rest": 11}}, "ground_state": {"method": "r²SCAN", "program": "our DFT code", "energy_above_hull_meV_per_atom": 21, "magnetic_order": "none"}, "notes_on_the_results": {"notes": ["The remaining notes are on the crystal's structure and ground state.", "Another structure of this formula, one from our own calculations in space group Pc, lies 21 meV per atom below the crystal."]}, "run_times": {"this_property": ["Our DFT code, r²SCAN single point with density of states (16 atoms, 80 k-points, 891-point k-mesh for the density of states): 36 s on 16 vCPUs (Intel Xeon)."]}}